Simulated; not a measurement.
{"material": "amorphous SiO₂/largely crystalline HfO₂ with an oxide layer of 75% Ti and 25% In", "family": "dipole layers between amorphous silica and largely crystalline hafnia", "design": {"dopant": "In", "codopant": "Ti", "share": 75}, "added_cations_1e14_per_cm2": {"In": 1.81, "Ti": 5.44}, "method": "Learned potentials made this structure. NEP89 quenched the two films, and PET-MAD relaxed them, and then, with every mass set to 25 u, melted the middle of the stack at 5000 K, held it at 3200 K for 4.5 ps, cooled it to 1400 K in 9 ps and then to 100 K, and relaxed it. r²SCAN at 500 eV (PAW, Γ point, dipole correction) then relaxed it for up to 12 steps, towards 0.12 eV/Å. Atoms tagged 0 stayed where the potentials put them, and those tagged 2 moved as one body. The undoped stacks' and crystalline oxides' values were calculated beforehand in the DFT code, with the same PAW files. A threshold shift is the vacuum step of a blank, which is the same stack with a layer of HfO₂, less this stack's.", "check_against_measurements": "This method missed its check: for six elements, differences between mean shifts were 0.32 V off, where 0.25 was allowed and predicting no change gives 0.44. That supports a large change's direction, and not its size. The other quantities are unchecked. No measured shift was compared for In. Measured with Ti alone, in other stacks: about +0.25 V for 1 nm of its oxide (Maeng et al., Applied Physics Letters 96, 082905, 2010).", "limits": "There is no silicon channel, gate metal or fixed charge, and the layer was put at the interface by hand. The potentials have no explicit long-range electrostatics. PET-MAD's energies favour large dipoles more than r²SCAN's do, so it probably exaggerates differences between layers. The slab's free faces can set its gap. The melt's height is fixed by an assumed volume for each oxide, which the added thickness mostly repeats.", "note": "This is one small glass. Its step scatters from glass to glass by 0.6 to 1.2 V, depending on the layer, so only the mean of many is a prediction. A state's shares are as the DFT code divides it among the atoms, and another division would give other shares.", "zero_of_the_shifts": "The blank only adds HfO₂ to HfO₂, which should shift nothing, yet its vacuum step lies 0.26 ± 0.05 V from that of the stack with no layer, for an unknown cause. So the zero of these shifts is unsure by about that much, and those from the blank were mostly more negative than the measured ones. This layer's mean shift is negative from the blank and positive from the stack with no layer, so the calculation doesn't show which way it moves a threshold.", "threshold_shift_of_all_cells_V": {"mean": -0.133, "standard_error": 0.06, "cells": 127, "mean_from_the_stack_with_no_layer": 0.128}, "r2SCAN": {"vacuum_step_hafnia_less_silica_eV": -0.655, "slab_gap_eV": 2.961, "highest_filled_state_shares": {"Si": 0.0, "O": 0.96, "Hf": 0.04, "In": 0.0, "Ti": 0.0}, "lowest_empty_state_shares": {"Si": 0.01, "O": 0.2, "Hf": 0.03, "In": 0.0, "Ti": 0.76}, "threshold_shift_V": -1.177, "largest_force_left_eV_per_angstrom": 0.11, "dopants": {"In": {"effective_coordination_number": 4.65, "oxygen_bond_angstrom": 2.136, "share_of_its_oxygens_on_Si": 0.6, "share_of_its_oxygens_on_Hf": 0.7}, "Ti": {"effective_coordination_number": 4.6, "oxygen_bond_angstrom": 1.895, "share_of_its_oxygens_on_Si": 0.48, "share_of_its_oxygens_on_Hf": 0.48}}, "Si_O_Si_bridges": 39, "oxygens_on_one_Si": 18, "O_O_bonds": 0}, "structure_from_the_learned_potentials": {"cell_angstrom": [10.5, 10.5, 29.0], "elements": "Si O O O O Si O Si O O O O O O O O Si O O O O Si Si O Si Si Si Si O O O O O O O O O Si O O O Si Si O O O Si O Si Si Si Si O O Si O O O O O O O Si Si O O Si Si O Si O O Hf O O O Hf O O Hf O Hf Hf Hf O O O Hf Hf Hf O O O O O O O O O O O Hf O Hf Hf O O O Hf Hf O Hf O Hf O O O O O Hf Hf O O O O O Hf O O O O Hf Hf O Hf O O O O O O O Hf Hf O O O In Ti O O O In O O Ti O O O Ti Ti O O O Ti O Ti", "tags": "11111001100110100000000001110111011111111100100110011011011010110000000121211111112121121212121212212222112111111121222221222111221221112222122211111111111111111111111", "positions_angstrom": [[2.902, 1.034, 10.91], [6.035, 3.614, 13.871], [6.983, 8.476, 12.682], [2.772, 0.761, 12.522], [4.178, 0.194, 10.385], [8.188, 0.898, 6.832], [1.486, 5.811, 5.184], [3.233, 6.857, 13.222], [1.295, 5.781, 9.862], [5.612, 6.841, 7.18], [10.018, 4.666, 8.443], [8.286, 3.309, 10.118], [0.269, 8.791, 15.135], [2.063, 1.444, 7.804], [8.626, 8.994, 10.513], [3.98, 1.221, 5.855], [5.26, 0.381, 6.426], [0.76, 6.857, 7.499], [5.217, 0.581, 8.026], [10.128, 4.132, 5.936], [8.543, 2.496, 7.159], [6.962, 6.324, 7.979], [1.515, 7.2, 6.093], [6.756, 0.891, 6.02], [4.861, 9.972, 9.134], [3.244, 1.64, 13.79], [9.664, 2.498, 10.529], [9.156, 1.027, 13.361], [9.312, 0.175, 5.858], [6.645, 6.22, 14.142], [9.129, 5.779, 10.611], [7.212, 4.821, 11.995], [3.102, 7.544, 6.306], [9.552, 7.591, 12.651], [4.882, 1.304, 14.074], [3.777, 5.976, 11.991], [6.239, 9.389, 9.734], [4.847, 4.905, 16.907], [1.688, 0.268, 10.11], [10.191, 1.558, 9.304], [6.772, 5.48, 9.401], [6.293, 2.134, 14.425], [1.259, 4.335, 5.897], [4.125, 8.691, 8.441], [4.327, 7.566, 14.201], [7.865, 5.227, 7.113], [2.407, 1.551, 6.173], [2.792, 3.179, 13.699], [0.117, 5.255, 10.892], [0.943, 5.465, 8.32], [9.067, 4.085, 7.192], [7.722, 9.152, 9.167], [9.036, 10.025, 12.877], [0.387, 9.993, 7.723], [8.513, 8.736, 12.124], [6.22, 4.348, 17.656], [1.448, 0.438, 5.477], [9.478, 1.84, 11.986], [8.904, 3.988, 17.733], [7.754, 7.709, 8.411], [0.298, 3.637, 10.818], [8.077, 10.421, 8.178], [7.792, 4.839, 10.501], [7.127, 4.789, 13.61], [0.643, 8.482, 5.54], [5.111, 9.277, 6.101], [0.287, 9.986, 6.099], [4.492, 8.036, 6.984], [2.027, 2.975, 5.44], [0.948, 0.635, 8.724], [1.867, 4.512, 7.4], [2.685, 6.464, 16.433], [8.436, 9.684, 22.278], [7.662, 1.502, 13.864], [4.555, 9.677, 23.764], [5.924, 5.958, 19.831], [2.216, 9.646, 18.387], [3.738, 8.006, 18.19], [1.042, 4.809, 17.58], [2.198, 6.213, 18.53], [10.405, 6.312, 15.203], [4.978, 7.835, 19.786], [0.601, 0.922, 23.375], [4.61, 0.416, 16.296], [7.321, 0.935, 21.995], [8.661, 6.272, 19.82], [9.099, 8.493, 17.88], [5.853, 0.93, 23.389], [7.355, 6.08, 18.313], [3.193, 6.168, 22.284], [3.407, 9.688, 20.127], [1.746, 9.67, 23.802], [1.119, 7.9, 18.205], [4.556, 6.171, 23.766], [5.314, 6.415, 16.577], [1.748, 6.167, 23.803], [0.693, 9.827, 19.772], [7.001, 6.183, 23.816], [1.751, 2.668, 23.802], [4.058, 4.002, 15.852], [4.606, 4.427, 21.801], [0.604, 7.92, 23.38], [4.602, 0.925, 21.803], [0.603, 4.42, 23.378], [2.12, 4.593, 15.65], [5.978, 9.678, 20.076], [4.558, 2.679, 23.758], [2.693, 1.032, 15.186], [10.023, 1.048, 19.668], [10.145, 7.953, 19.648], [8.78, 2.748, 20.167], [4.731, 0.87, 19.669], [3.507, 0.752, 17.994], [10.168, 4.215, 19.445], [9.848, 0.934, 21.791], [6.027, 2.526, 19.535], [9.853, 7.928, 21.796], [4.606, 7.919, 21.806], [9.806, 9.683, 23.749], [5.852, 4.43, 23.391], [8.439, 6.183, 22.284], [8.619, 0.87, 18.188], [7.324, 7.931, 21.998], [7.001, 2.681, 23.811], [6.998, 9.681, 23.808], [7.926, 8.436, 15.263], [4.876, 4.156, 19.798], [5.945, 0.412, 17.907], [2.075, 0.92, 21.987], [9.807, 6.178, 23.757], [3.582, 2.632, 20.209], [8.437, 2.684, 22.28], [3.192, 9.671, 22.285], [3.405, 6.303, 20.21], [7.442, 9.689, 18.613], [8.529, 6.252, 16.688], [9.85, 4.432, 21.795], [2.079, 7.918, 21.994], [7.323, 4.437, 22.0], [2.075, 4.419, 21.989], [0.723, 2.571, 19.406], [9.809, 2.68, 23.751], [5.854, 7.927, 23.393], [3.191, 2.671, 22.28], [8.401, 4.348, 14.524], [2.031, 7.943, 12.928], [3.021, 2.628, 10.713], [7.343, 2.469, 17.888], [9.379, 7.858, 16.113], [0.389, 3.667, 15.347], [5.398, 9.178, 15.728], [6.217, 1.94, 16.031], [2.699, 4.242, 11.925], [6.552, 7.897, 18.352], [2.842, 9.351, 16.278], [6.385, 7.977, 14.328], [0.704, 5.553, 12.344], [8.695, 9.584, 20.19], [0.775, 0.226, 17.238], [3.917, 7.807, 16.211], [1.007, 10.473, 15.529], [2.306, 5.806, 14.093], [3.809, 4.8, 18.196], [0.649, 6.042, 19.859], [0.537, 7.073, 13.562], [10.301, 1.019, 14.511], [9.548, 4.687, 15.923]]}, "structure_after_r2SCAN": {"cell_angstrom": [10.5, 10.5, 29.0], "elements": "Si O O O O Si O Si O O O O O O O O Si O O O O Si Si O Si Si Si Si O O O O O O O O O Si O O O Si Si O O O Si O Si Si Si Si O O Si O O O O O O O Si Si O O Si Si O Si O O Hf O O O Hf O O Hf O Hf Hf Hf O O O Hf Hf Hf O O O O O O O O O O O Hf O Hf Hf O O O Hf Hf O Hf O Hf O O O O O Hf Hf O O O O O Hf O O O O Hf Hf O Hf O O O O O O O Hf Hf O O O In Ti O O O In O O Ti O O O Ti Ti O O O Ti O Ti", "tags": "11111001100110100000000001110111011111111100100110011011011010110000000121211111112121121212121212212222112111111121222221222111221221112222122211111111111111111111111", "positions_angstrom": [[2.865, 0.971, 10.897], [6.027, 3.55, 13.843], [7.022, 8.381, 12.591], [2.738, 0.676, 12.501], [4.168, 0.173, 10.383], [8.188, 0.898, 6.832], [1.486, 5.811, 5.184], [3.287, 6.749, 13.112], [1.276, 5.787, 9.859], [5.612, 6.841, 7.18], [10.018, 4.666, 8.443], [8.294, 3.291, 10.078], [0.338, 8.64, 14.972], [2.063, 1.444, 7.804], [8.664, 8.986, 10.47], [3.98, 1.221, 5.855], [5.26, 0.381, 6.426], [0.76, 6.857, 7.499], [5.217, 0.581, 8.026], [10.128, 4.132, 5.936], [8.543, 2.496, 7.159], [6.962, 6.324, 7.979], [1.515, 7.2, 6.093], [6.756, 0.891, 6.02], [4.861, 9.972, 9.134], [3.245, 1.567, 13.745], [9.67, 2.495, 10.51], [9.171, 0.978, 13.312], [9.312, 0.175, 5.858], [6.726, 6.137, 14.106], [9.099, 5.764, 10.594], [7.178, 4.748, 11.942], [3.102, 7.544, 6.306], [9.612, 7.564, 12.576], [4.889, 1.234, 13.983], [3.79, 5.862, 11.872], [6.245, 9.395, 9.728], [4.881, 4.74, 16.8], [1.668, 0.193, 10.092], [10.21, 1.573, 9.283], [6.757, 5.468, 9.38], [6.298, 2.058, 14.357], [1.259, 4.335, 5.897], [4.125, 8.691, 8.441], [4.394, 7.416, 14.103], [7.865, 5.227, 7.113], [2.407, 1.551, 6.173], [2.767, 3.097, 13.642], [0.092, 5.268, 10.89], [0.943, 5.465, 8.32], [9.067, 4.085, 7.192], [7.725, 9.151, 9.159], [9.027, 9.982, 12.834], [0.387, 9.993, 7.723], [8.554, 8.685, 12.069], [6.252, 4.172, 17.54], [1.448, 0.438, 5.477], [9.512, 1.801, 11.948], [8.933, 3.873, 17.608], [7.754, 7.709, 8.411], [0.286, 3.646, 10.801], [8.077, 10.421, 8.178], [7.778, 4.81, 10.464], [7.136, 4.699, 13.551], [0.643, 8.482, 5.54], [5.111, 9.277, 6.101], [0.287, 9.986, 6.099], [4.492, 8.036, 6.984], [2.027, 2.975, 5.44], [0.948, 0.635, 8.724], [1.867, 4.512, 7.4], [2.729, 6.321, 16.322], [8.493, 9.51, 22.151], [7.674, 1.452, 13.791], [4.612, 9.504, 23.638], [5.976, 5.78, 19.704], [2.271, 9.483, 18.264], [3.801, 7.865, 18.064], [1.096, 4.653, 17.475], [2.245, 6.054, 18.422], [10.444, 6.198, 15.112], [5.039, 7.667, 19.664], [0.658, 0.749, 23.248], [4.654, 0.273, 16.195], [7.378, 0.762, 21.868], [8.718, 6.095, 19.671], [9.166, 8.35, 17.763], [5.91, 0.756, 23.262], [7.381, 5.899, 18.184], [3.25, 5.994, 22.157], [3.46, 9.514, 19.999], [1.803, 9.496, 23.676], [1.177, 7.74, 18.089], [4.612, 5.998, 23.639], [5.361, 6.249, 16.49], [1.805, 5.994, 23.676], [0.747, 9.68, 19.63], [7.058, 6.01, 23.69], [1.808, 2.495, 23.675], [4.072, 3.847, 15.756], [4.662, 4.254, 21.674], [0.661, 7.747, 23.253], [4.659, 0.752, 21.676], [0.66, 4.247, 23.252], [2.147, 4.46, 15.53], [6.037, 9.513, 19.964], [4.616, 2.506, 23.631], [2.725, 0.947, 15.144], [10.069, 0.894, 19.546], [10.201, 7.796, 19.53], [8.823, 2.59, 20.02], [4.774, 0.7, 19.551], [3.54, 0.601, 17.879], [10.217, 4.07, 19.323], [9.905, 0.761, 21.664], [6.079, 2.344, 19.409], [9.91, 7.755, 21.669], [4.663, 7.746, 21.679], [9.863, 9.51, 23.622], [5.909, 4.256, 23.264], [8.496, 6.01, 22.157], [8.665, 0.699, 18.062], [7.381, 7.758, 21.871], [7.058, 2.508, 23.684], [7.055, 9.508, 23.681], [7.987, 8.369, 15.168], [4.929, 3.975, 19.676], [5.976, 0.222, 17.785], [2.132, 0.747, 21.86], [9.864, 6.005, 23.63], [3.636, 2.458, 20.076], [8.494, 2.511, 22.153], [3.248, 9.498, 22.159], [3.463, 6.152, 20.085], [7.485, 9.521, 18.5], [8.533, 6.138, 16.539], [9.907, 4.258, 21.668], [2.136, 7.745, 21.867], [7.38, 4.263, 21.873], [2.132, 4.246, 21.862], [0.76, 2.416, 19.272], [9.866, 2.506, 23.624], [5.911, 7.754, 23.266], [3.248, 2.498, 22.154], [8.436, 4.215, 14.393], [2.116, 7.872, 12.838], [2.947, 2.558, 10.691], [7.415, 2.315, 17.779], [9.414, 7.727, 16.008], [0.401, 3.565, 15.215], [5.45, 9.043, 15.606], [6.237, 1.809, 15.955], [2.616, 4.187, 11.87], [6.613, 7.726, 18.243], [2.902, 9.203, 16.145], [6.435, 7.896, 14.24], [0.688, 5.527, 12.336], [8.752, 9.414, 20.064], [0.811, 0.061, 17.094], [3.97, 7.648, 16.103], [1.058, 10.349, 15.402], [2.356, 5.718, 13.997], [3.857, 4.651, 18.092], [0.71, 5.888, 19.757], [0.594, 7.096, 13.537], [10.326, 0.926, 14.454], [9.566, 4.57, 15.799]]}, "run_times": ["melt and quench of 2 cells with the learned potential PET-MAD, 64 runs (167 atoms): 2,274 to 6,223 s each on 4 vCPUs (AMD EPYC, Intel Xeon).", "r²SCAN relaxation, 128 runs (167 atoms): 106 to 886 s each on 16 vCPUs (AMD EPYC, Intel Xeon).", "HSE06 single point, 4 runs (167 atoms): 436 to 831 s each on 16 vCPUs (AMD EPYC, Intel Xeon)."]}